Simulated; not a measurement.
{"formula": "CuSeO3", "space_group": "C2/m", "property": "altermagnetism and spin splitting", "method": {"name": "r²SCAN+U+rVV10 (U = 3 eV on Cu)", "program": "dft", "known_error": "Its classing of a given order agreed with a second analysis for all 137 antiferromagnets in our tests, and r²SCAN overstated the largest splitting by 40% in the one metal that we set against photoemission (Yang et al., arXiv:2405.12575)."}, "notes": ["The remaining notes are on the crystal's structure and ground state.", "In our tests on ten oxides and oxychlorides of divalent Cu, the gap in r²SCAN with a U missed measured ones by 0.4 eV on average, and was from 1.0 too narrow to 0.4 too wide.", "r²SCAN+U+rVV10 can choose the wrong magnetic order, or give one to a crystal that really has none."], "structure": {"cell": {"a": 6.441, "b": 7.086, "c": 6.939, "beta": 119.48}, "sites": [["Cu", "4e", 0.25, 0.25, 0], ["Se", "4i", 0.1565, 0, 0.3455], ["O", "4i", 0.1386, 0, 0.8783], ["O", "8j", 0.259, 0.1925, 0.2748]], "relaxed_in": "r²SCAN+U+rVV10 (U = 3 eV on Cu)", "starting_structure": "a calculated one from the Alexandria database"}, "values": {"is_altermagnet": true, "largest_spin_moment_within_a_sphere_μB": 0.68, "wave_type": "d", "mean_splitting_in_the_top_1_eV_of_filled_states_eV": 0.237, "mean_splitting_in_the_bottom_1_eV_of_empty_states_eV": 0.055, "largest_splitting_in_those_filled_states_eV": 0.725, "is_clearly_below_other_sorts_of_order": true, "best_other_order_less_best_altermagnet_meV_per_magnetic_atom": 0.5}, "measured": ["Measured on SeCuO3 (monoclinic, P21/c): ordered moment 0.73 μB (for Cu, 1.5 K, neutron diffraction).", "Measured on SeCuO3 (monoclinic, P21/c): ordered moment 0.46 μB (for Cu, 1.5 K, neutron diffraction)."], "ground_state": {"method": "r²SCAN+U+rVV10", "program": "dft", "energy_above_hull_meV_per_atom": 27, "magnetic_order": "antiferromagnetic"}, "notes_on_the_results": {"notes": ["In the calculated order, spins are opposed in all of the Cu–Cu pairs at 3.22 Å and in all at 3.54 Å. The real crystal's pattern can be another.", "It is an altermagnet, of d-wave type. No translation or inversion takes one spin's atoms to the other's, but a twofold rotation does. So the two spins' bands are split, with a sign that changes across two surfaces through Γ. Of the orders that were searched, the best that isn't an altermagnet lies 0.5 meV per Cu higher. That compares the best order of each sort on the structure and k-points of the search's rougher runs, and so leaves out what each gains by relaxing. An order that alternates from cell to cell is no altermagnet. For each of the 5 distinct ways to double the cell, the one that is most like this order was also run, with no atom moved from this order's own relaxed structure. The lowest of those, which alternates across the (001) planes, lies 0.8 meV per Cu higher. The energy that is given for the best other order counts the lowest of the doubled cells too.", "The splittings leave out spin–orbit coupling, and are between each band and the same band of the other spin at its k-point. A mean splitting is over a mesh of 1,009 k-points that is skewed to keep off the planes where symmetry allows no splitting. The largest splitting found in the top 1 eV of the filled states is 0.72 eV, between −0.72 and 0.00 eV from the valence top, at the zone-boundary point k = (0.5, 0.5, 0). Bands are paired in order of energy, which understates a splitting where they cross. Here k is in the reciprocal axes of the conventional cell.", "The remaining notes are on the crystal's structure and ground state.", "The crystal lies 27 meV per atom above another structure of this formula, one from the Materials Project in space group Pbca."]}, "run_times": {"this_property": ["r²SCAN+U+rVV10 single point with band energies (10 atoms, 288 k-points, bands at 504 k-points, spin-polarised): 40 s on 16 vCPUs (Intel Xeon).", "r²SCAN+U+rVV10 single point, 6 runs (spin-polarised): from 7 s to 44 s (both of those: 20 atoms, 96 k-points) on 16 vCPUs, summing to 1.9 min.", "Together these used 42 vCPU-minutes."]}}